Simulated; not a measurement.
{"material": "amorphous AlN", "defect": "H in place of N", "method": "These results are calculated by density functional theory, in the hybrid HSE06 unless a key names another functional. The film is modelled by 6 periodic cells, with no surface, which were chosen from 12 for a low energy and a wide gap. First the learned potential PET-MAD-S 1.6 quenched them from the melt at about 100 K/ps, with springs to keep hot anions from pairing. r²SCAN then aged each by keeping whichever of over 100 local disturbances lowered it, and r²SCAN+rVV10 relaxed it to zero stress. Plain r²SCAN then relaxed its atoms once more. Each site is a random N atom of a cell. The film only relaxes about the defect, and isn't melted or annealed with it, so an impurity that was there during growth may be bonded otherwise. Our plane-wave PAW DFT code relaxed each charge at fixed volume and spin, first in r²SCAN (500 eV) from distorted starts and from the neighbouring charges' structures, and then in HSE06 (450 eV) from the best of those, at the k-point (¼, ¼, ¼), with Γ too for the band edges. Spin–orbit coupling and zero-point motion are left out. Charged cells have Kumagai and Oba's correction, and vertical levels that of Gake et al., both in our own code, with the film's dielectric constants from perturbation theory in r²SCAN, at Γ in one to three of its cells. A carrier that is trapped away from the defect gets a point charge of its own, even in a neutral cell. Where such a neutral has one pair and no spin, the defect's point charge is shifted by the dipole of the ions' moves. With a distant carrier the correction is rough, and can be off by more than the error stated below.", "known_error": "In our tests, mostly on vacancies, H and main-group guests in oxides and nitrides, a site's thermodynamic level in HSE06 moved by 0.05 eV in VASP at the same structures (root mean square), by 0.2 in a cell four times as large, and by 0.2 with 60% more starts, which moved a mean of six sites by 0.1. Most hardly moved, and a few by 1 eV or more. Those starts moved HSE06's vertical levels by 0.4 eV, and formation energies in both HSE06 and r²SCAN by 0.2, apart from two sites in Si₃N₄. Where we compared them, HSE06's gaps of such cells lay from about 1.5 eV under measured ones (SiO₂ and AlN) to about 1 over (Nb₂O₅), so whether a level near an edge is in a real film's gap isn't settled.", "check_against_measurements": "We found no measured level of an identified defect in an amorphous nitride. In HSE06, eleven vertical levels in amorphous oxides were 0.9 eV from measured absorption, photoemission and detrapping energies (root mean square), which misses our bar of 0.6, though an absorption also has the attraction that these leave out. The error in a change was 1.2 eV, against 2.1 for predicting none. HSE06's thermodynamic levels in two silicate glasses failed against redox potentials in melts: under 80% of pairs were in order, and changes were worse than predicting none. A melt compensates each charge and these cells don't, and the errors follow the defect's charge, by about 1 eV for each unit.", "definitions": "A level is the Fermi level at which two relaxed charges are equal in energy, whatever barrier lies between them. A vertical level keeps the atoms of its first charge, and has no attraction between electron and hole. Each method's edges are its own highest filled and lowest empty levels of the same cell with nothing added. They can be tail states, and they and the film's own traps can lie on the miscoordinated atoms that a fast quench leaves. U is the level at which a charge gains an electron less that at which it loses one. It is given only at sites where every carrier is on or beside the defect, so its mean needn't be the difference of the mean levels. A carrier counts as spread if under about half of it lies in a sphere of 15 atoms' volume. So small a cell can't hold a shallow, hydrogen-like state. A state with no unpaired electron is spin-restricted. Each method has its own state of each charge, which is the lowest that it found before any correction, except that one with a spread carrier has to be 0.7 eV lower to count, and one with a carrier trapped elsewhere 0.5 eV. Charges that weren't tried can be lower, as the film itself can trap further carriers. A bond is any contact within 0.45 Å of the covalent radii's sum that no third atom bridges at over 80°. But two cations, or two anions, that have two N or O neighbours in common count as bonded only if they share a filled orbital near the gap. Formation energies have the Fermi level at the method's own valence edge, and exchange atoms with H₂ molecules and N₂ molecules. They leave out what the glass itself gained, where undoing the defect shows a gain. An atom's spin or share is that in its Voronoi cell. Where a state lists contacts between the film's cations, two that have an N or O neighbour in common appear only if they share a filled orbital near the gap. A real bond can be missing from that list.", "charges_tried": ["+2", "+1", "0", "−1"], "site": "5 of 6", "place_angstrom": [4.45, 1.88, 4.63], "bonds_of_the_N_that_was_there_in_r2scan": "Al at 1.82, Al at 1.84, Al at 1.92, Al at 2.08 Å", "the_host_cells_atoms_by_number_of_bonds_in_r2scan": {"Al": {"3": 2, "4": 50, "5": 2}, "N": {"3": 3, "4": 48, "5": 3}}, "structure_before_relaxing_made_from_the_r2scan_host": {"lattice_angstrom": [[10.479, -0.015, 0.032], [-0.015, 10.631, 0.062], [0.032, 0.062, 10.522]], "positions_angstrom": {"Al1": [3.15, 1.69, 5.89], "Al2": [1.75, 6.84, 5.74], "Al3": [10.29, 4.78, 3.6], "Al4": [6.52, 10.63, 10.24], "Al5": [8.08, 7.09, 2.48], "Al6": [2.25, 2.77, 8.8], "Al7": [0.48, 4.71, 6.62], "Al8": [5.97, 8.87, 3.47], "Al9": [9.98, 8.97, 7.02], "Al10": [8.47, 1.55, 9.95], "Al11": [3.83, 9.45, 5.52], "Al12": [2.97, 8.74, 2.9], "Al13": [4.85, 1.46, 7.86], "Al14": [4.55, 6.6, 1.9], "Al15": [8.0, 0.51, 7.07], "Al16": [7.97, 5.59, 5.41], "Al17": [8.32, 9.63, 1.28], "Al18": [0.63, 9.84, 2.33], "Al19": [9.01, 6.24, 8.34], "Al20": [2.17, 10.35, 8.19], "Al21": [5.87, 0.84, 5.16], "Al22": [10.29, 8.22, 10.36], "Al23": [2.81, 4.69, 3.76], "Al24": [1.4, 5.69, 9.27], "Al25": [7.61, 2.98, 6.95], "Al26": [4.69, 9.55, 8.3], "Al27": [9.5, 5.53, 0.59], "Al28": [3.67, 4.59, 6.86], "Al29": [9.61, 3.19, 1.52], "Al30": [6.46, 1.45, 2.33], "Al31": [1.29, 6.65, 1.68], "Al32": [5.45, 3.51, 4.5], "Al33": [6.77, 8.62, 6.18], "Al34": [7.8, 8.93, 8.92], "Al35": [0.27, 1.67, 6.6], "Al36": [8.44, 10.18, 4.32], "Al37": [1.11, 10.14, 5.19], "Al38": [10.3, 7.6, 4.13], "Al39": [8.29, 2.49, 4.54], "Al40": [2.15, 4.25, 1.29], "Al41": [4.29, 5.2, 9.83], "Al42": [3.2, 1.28, 3.08], "Al43": [3.3, 7.14, 7.7], "Al44": [6.4, 7.1, 0.09], "Al45": [0.46, 1.57, 3.57], "Al46": [6.67, 4.56, 1.71], "Al47": [0.76, 0.87, 0.32], "Al48": [4.6, 3.0, 1.59], "Al49": [9.87, 3.48, 9.01], "Al50": [4.78, 6.69, 4.98], "Al51": [6.12, 6.61, 7.74], "Al52": [3.08, 8.1, 10.41], "Al53": [7.17, 4.3, 9.81], "Al54": [3.65, 0.27, 0.32], "N55": [0.52, 8.19, 5.66], "N56": [8.35, 9.56, 6.15], "N57": [5.46, 4.02, 0.19], "N58": [6.38, 1.46, 6.85], "N59": [1.44, 0.96, 2.08], "N60": [7.03, 8.83, 0.12], "N61": [2.55, 4.32, 9.96], "N62": [4.51, 6.86, 0.05], "N63": [1.21, 5.18, 4.79], "N64": [0.7, 3.12, 7.72], "N65": [4.61, 1.12, 1.71], "N66": [10.1, 2.3, 10.51], "N67": [3.46, 7.63, 5.92], "N68": [1.12, 8.05, 2.85], "N69": [10.17, 9.85, 0.72], "N70": [7.52, 0.82, 0.94], "N71": [9.23, 7.23, 1.07], "N72": [8.23, 4.23, 0.87], "N73": [10.2, 10.42, 3.93], "N74": [2.76, 10.07, 4.18], "N75": [8.03, 3.07, 8.78], "N76": [2.99, 3.21, 2.56], "N77": [7.16, 3.85, 5.32], "N78": [7.3, 1.01, 3.95], "N79": [6.04, 3.28, 2.76], "N80": [4.96, 0.36, 9.4], "N81": [1.91, 5.82, 7.39], "N82": [6.17, 8.52, 7.93], "N83": [3.09, 8.7, 8.66], "N84": [1.46, 1.66, 5.15], "N85": [6.47, 6.35, 1.88], "N86": [8.98, 1.88, 6.21], "N87": [9.02, 6.21, 3.88], "N88": [6.53, 6.78, 5.82], "N89": [3.71, 0.08, 6.93], "N90": [3.1, 9.31, 1.16], "N91": [3.58, 2.82, 7.44], "N92": [2.9, 5.79, 2.19], "N93": [2.22, 0.99, 9.6], "N94": [9.24, 5.37, 6.74], "N95": [5.63, 9.62, 5.1], "N96": [1.43, 7.2, 10.4], "N97": [7.24, 6.08, 9.14], "N98": [9.44, 8.08, 8.59], "N99": [7.76, 8.91, 3.01], "N100": [4.2, 4.88, 5.02], "N101": [8.02, 0.14, 8.86], "N102": [0.66, 10.47, 7.12], "N103": [4.56, 7.74, 3.34], "N104": [0.38, 4.84, 1.72], "N105": [4.53, 5.74, 8.02], "N106": [10.12, 5.24, 9.42], "N107": [9.69, 2.97, 3.39], "H108": [4.45, 1.88, 4.63]}}, "gap_in_hse06_ev": 3.39, "gap_in_r2scan_ev": 2.66, "levels": [{"charges": "+2/+1", "above_valence_edge_in_hse06_ev": 2.31, "below_conduction_edge_in_hse06_ev": 1.08, "above_valence_edge_in_r2scan_ev": 1.69, "notes_on_hse06": ["Here a carrier lies mainly on the film's atoms beyond the defect's first neighbours at charge +1, in a trap that the film has anyway or that the defect made."]}, {"charges": "+1/0", "above_valence_edge_in_hse06_ev": 1.3, "below_conduction_edge_in_hse06_ev": 2.09, "above_valence_edge_in_r2scan_ev": 0.81, "notes_on_hse06": ["Here a carrier lies mainly on the film's atoms beyond the defect's first neighbours at charge +1 and 0, in a trap that the film has anyway or that the defect made."]}, {"charges": "0/−1", "above_valence_edge_in_hse06_ev": null, "below_conduction_edge_in_hse06_ev": null, "notes_on_hse06": ["Here there is no value, as our model of point charges can't reliably place the carriers of charge −1."]}, {"charges": "+2/0", "above_valence_edge_in_hse06_ev": 1.8, "below_conduction_edge_in_hse06_ev": 1.59, "above_valence_edge_in_r2scan_ev": 1.25, "notes_on_hse06": ["Here a carrier lies mainly on the film's atoms beyond the defect's first neighbours at charge 0, in a trap that the film has anyway or that the defect made."]}], "states_in_hse06": [{"charge": "+2", "unpaired_electrons": 0, "lowest_of_the_charges_tried_at_fermi_levels": "unknown, as one charge has no reliable energy", "formation_energy_in_hse06_ev": -0.73, "formation_energy_in_r2scan_ev": 0.65, "correction_included_in_hse06_ev": 0.66, "bonds_of_the_added_H": "Al at 1.83, Al at 1.85 Å", "unpaired_electrons_tried_in_either_method": [0], "starts": {"HSE06": 1, "r²SCAN": 9}, "largest_force_ev_per_angstrom": 0.012, "relaxed_positions_of_atoms_that_moved_over_0.15_angstrom": {"Al32": [5.67, 3.83, 4.51], "Al42": [2.98, 1.14, 2.82], "H108": [4.52, 1.86, 4.82]}}, {"charge": "+1", "unpaired_electrons": 1, "carriers": "some trapped elsewhere in the film", "lowest_of_the_charges_tried_at_fermi_levels": "unknown, as one charge has no reliable energy", "formation_energy_in_hse06_ev": 1.58, "formation_energy_in_r2scan_ev": 2.34, "correction_included_in_hse06_ev": 0.21, "bonds_of_the_added_H": "Al at 1.83, Al at 1.84 Å", "atoms_with_most_spin": [{"atom": "Al8", "spin": 0.45, "from_the_added_atom_angstrom": 4.0, "bonds": "N at 1.89, N at 1.90, N at 1.93 Å"}, {"atom": "Al30", "spin": 0.13, "from_the_added_atom_angstrom": 3.1, "bonds": "N at 1.85, N at 1.91, N at 1.99, N at 2.04 Å"}], "other_minima": [{"uncorrected_energy_over_this_in_hse06_ev": 0.62, "unpaired_electrons": 1, "carriers": "on or beside the defect"}], "unpaired_electrons_tried_in_either_method": [1], "starts": {"HSE06": 4, "r²SCAN": 11}, "largest_force_ev_per_angstrom": 0.015, "relaxed_positions_of_atoms_that_moved_over_0.15_angstrom": {"Al8": [5.92, 9.1, 3.3], "Al30": [6.35, 1.28, 2.33], "Al32": [5.67, 3.82, 4.49], "Al42": [2.97, 1.17, 2.77], "N59": [1.29, 0.98, 2.01], "N65": [4.49, 1.18, 1.62], "H108": [4.53, 1.85, 4.82]}}, {"charge": "0", "unpaired_electrons": 0, "carriers": "some trapped elsewhere in the film", "lowest_of_the_charges_tried_at_fermi_levels": "unknown, as one charge has no reliable energy", "formation_energy_in_hse06_ev": 2.87, "formation_energy_in_r2scan_ev": 3.16, "correction_included_in_hse06_ev": 0.03, "bonds_of_the_added_H": "Al at 1.58, Al at 1.87 Å", "shortest_new_or_shortened_unbridged_contacts_between_the_films_cations": ["Al21–Al32 at 2.82 Å", "Al1–Al21 at 2.84 Å"], "trapped_pairs": [{"what": "a pair of electrons", "mainly_on": [{"atom": "Al1", "share": 0.18, "from_the_added_atom_angstrom": 4.8, "bonds": "N at 1.86, N at 1.99, N at 2.00, Al at 2.84 Å"}, {"atom": "Al21", "share": 0.16, "from_the_added_atom_angstrom": 3.2, "bonds": "N at 1.86, N at 1.87, N at 1.88, Al at 2.82, Al at 2.84 Å"}, {"atom": "Al32", "share": 0.12, "from_the_added_atom_angstrom": 4.7, "bonds": "N at 1.84, N at 1.87, N at 1.91, Al at 2.82 Å"}]}], "unpaired_electrons_tried_in_either_method": [0, 2], "starts": {"HSE06": 1, "r²SCAN": 23}, "largest_force_ev_per_angstrom": 0.018, "relaxed_positions_of_atoms_that_moved_over_0.15_angstrom": {"Al8": [5.98, 9.0, 3.38], "Al30": [6.32, 1.27, 2.32], "Al42": [2.98, 1.21, 2.8], "N59": [1.3, 0.99, 2.02], "N65": [4.45, 1.23, 1.58], "N99": [7.88, 8.85, 3.08], "H108": [5.68, -0.49, 2.28]}}, {"charge": "−1", "unpaired_electrons": 1, "carriers": "some trapped elsewhere in the film", "lowest_of_the_charges_tried_at_fermi_levels": "unknown, as one charge has no reliable energy", "bonds_of_the_added_H": "Al at 1.58, Al at 1.87 Å", "shortest_new_or_shortened_unbridged_contacts_between_the_films_cations": ["Al21–Al32 at 2.85 Å", "Al1–Al21 at 2.85 Å"], "atoms_with_most_spin": [{"atom": "Al28", "spin": 0.35, "from_the_added_atom_angstrom": 6.8, "bonds": "N at 1.85, N at 1.86, N at 1.95 Å"}, {"atom": "Al25", "spin": 0.15, "from_the_added_atom_angstrom": 6.1, "bonds": "N at 1.89, N at 1.93, N at 1.97, N at 1.99 Å"}], "trapped_pairs": [{"what": "a pair of electrons", "mainly_on": [{"atom": "Al1", "share": 0.18, "from_the_added_atom_angstrom": 4.8, "bonds": "N at 1.86, N at 1.98, N at 2.00, Al at 2.85 Å"}, {"atom": "Al21", "share": 0.17, "from_the_added_atom_angstrom": 3.2, "bonds": "N at 1.85, N at 1.87, N at 1.88, Al at 2.85, Al at 2.85 Å"}, {"atom": "Al32", "share": 0.11, "from_the_added_atom_angstrom": 4.6, "bonds": "N at 1.81, N at 1.85, N at 1.89, Al at 2.85 Å"}]}], "unpaired_electrons_tried_in_either_method": [1], "starts": {"HSE06": 1, "r²SCAN": 28}, "largest_force_ev_per_angstrom": 0.016, "relaxed_positions_of_atoms_that_moved_over_0.15_angstrom": {"Al8": [5.99, 9.0, 3.38], "Al28": [4.43, 4.35, 6.87], "Al30": [6.33, 1.27, 2.31], "Al32": [5.61, 3.58, 4.46], "Al38": [10.21, 7.71, 4.07], "Al42": [3.0, 1.21, 2.8], "N65": [4.45, 1.22, 1.57], "N77": [7.28, 3.86, 5.22], "N81": [1.65, 6.09, 7.48], "N99": [7.89, 8.85, 3.09], "H108": [5.69, -0.48, 2.29]}}]}